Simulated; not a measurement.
{"formula": "NdTaO4", "space_group": "C2/c", "property": "large polarons", "method": {"name": "r²SCAN, by Fröhlich's model and Feynman's solution of it, from the band masses, the Born charges and the vibrations at Γ", "program": "our DFT code", "known_error": "In our tests on six simple semiconductors and halides, the electrons' coupling lay within 20% of the value that follows from measurements in five (listed by Devreese, arXiv:cond-mat/0004497) and was half of it in CuCl (whose measured phonon we took from memory), and holes, edges of d or f bands and compounds of Pb, Bi or Po weren't tested; none of those tests used our PAW files with 4f in the core."}, "notes": ["Spin–orbit coupling is left out. Where an edge is made of the levels of Ta, other than s levels, it can change that carrier's mass severalfold, and the other values change with the mass.", "With 4f held in the core, the band edges are those of the other electrons, and the real crystal may have a 4f level between them.", "Masses are in electron masses, at the polar phonons' energy from each band edge, and α is the Fröhlich coupling. The model leaves out short-range forces, which can trap a carrier whatever its α.", "Here k is in the reciprocal vectors of the cell that is given.", "The remaining notes are on the crystal's structure and ground state.", "Nd is calculated as trivalent, with its 4f electrons held in the core, so their moment and levels are left out. Its PAW file is pslibrary's, regenerated with an added f projector that was set by agreement with VASP.", "The gap in r²SCAN is usually too narrow, but the 4f levels that are left out, above all Pr's and Tb's, can really lie inside a wide gap, and make the real one narrower still.", "The ground state's values with spin–orbit coupling are our DFT code's without it, plus the changes that VASP finds in r²SCAN, since our DFT code can't add it with our PAW files that hold 4f electrons in the core."], "values": {"electron_frohlich_coupling": 2.93, "electron_polaron_binding_meV": 192, "electron_polaron_mass_m_e": 2.2, "hole_frohlich_coupling": 4.13, "hole_polaron_binding_meV": 276, "hole_polaron_mass_m_e": 7.1, "mean_longitudinal_polar_phonon_meV": 63}, "structure": {"cell": {"a": 7.175, "b": 11.302, "c": 5.135, "beta": 130.03}, "sites": [["Nd", "4e", 0, 0.1316, 0.25], ["Ta", "4e", 0, 0.5995, 0.25], ["O", "8f", 0.15, 0.294, 0.6602], ["O", "8f", 0.2356, 0.4684, 0.1993]], "relaxed_in": "r²SCAN", "starting_structure": "a measured one from the Crystallography Open Database"}, "ground_state": {"method": "r²SCAN", "program": "our DFT code", "energy_above_hull_meV_per_atom": 0, "magnetic_order_without_4f_moments": "none"}, "notes_on_the_results": {"notes": ["ε∞ is 4.28 and ε₀ is 20.0, and 1/ε∞ − 1/ε₀, as a mean over directions, is 0.179. The longitudinal polar modes that screen most lie between 27 and 102 meV. One mean stands for them only roughly.", "Electrons, at the zone-boundary point k = (0, 1, 0): the conductivity mass is 1.1, and α uses ⟨√m⟩² = 1.2. Summed over the polar modes, α is 2.93, and with a mean phonon of 63 meV the length √(ħ/2mω) is 7.2 Å. The polaron is bound by 192 meV, and its mass is 2.2. Another valley at a point near k = (0.08, 0, 0.35), 0.06 eV further from the gap, is left out.", "Holes, at Γ: the conductivity mass is 2.2, and α uses ⟨√m⟩² = 2.3. Summed over the polar modes, α is 4.13, and with a mean phonon of 63 meV the length √(ħ/2mω) is 5.1 Å. The polaron is bound by 276 meV, and its mass is 7.1. With the band's anisotropy, the coupling adds to the polaron's mass, to first order, as α = 5.01 would in a round band. By direction and band, the masses run from about 0.94 to 5.8 or more, so one mass stands for them only roughly. So heavy a carrier, with so short a length, may really be a small polaron, which this model doesn't describe. The band is no ellipsoid, and by a rough estimate its warping could change the polaron's mass by a tenth to a fifth. Another valley at a point near k = (0.28, 1, −0.32), 0.09 eV further from the gap, is left out.", "Each band within 0.12 eV of an edge is calculated out to 0.4 Å⁻¹ from it, and interpolated smoothly between the calculated directions. The conductivity mass is from the carriers' mean squared speed in those bands, by Boltzmann's weights. Their kT is set to two fifths of the phonons' energy, so that a parabolic band's current would be carried at that energy.", "For the coupling and the range of masses, a band is taken as a parabola in each direction, which understates α and the polaron's mass where it flattens further out. Where it doesn't reach the phonons' energy, the parabola is fitted where it comes nearest to that, and is rough. In the coupling, a split-off band counts by its Boltzmann factor at 300 K, or is left out if it's over 0.04 eV away and flat in some direction. A polaron's mass is the conductivity mass times the factor that Feynman's whole solution gives for the ellipsoid that best fits its band."]}, "run_times": {"this_property": ["Our DFT code, r²SCAN DFPT Γ-point phonons, permittivity and Born charges with their ground state (12 atoms, 60 k-points, 96-point k-mesh for the field's response in a reduced basis, 672-point k-mesh for the sum of the electric susceptibility): 4.5 min on 16 vCPUs (AMD EPYC).", "Our DFT code, r²SCAN single point with band energies, 2 runs (12 atoms, 60 k-points, bands at 105 k-points): 6 to 9 s each on 16 vCPUs (AMD EPYC).", "Our DFT code, r²SCAN single point with band energies, 6 runs (12 atoms, 60 k-points): from 6 s to 10 s (both of those: bands at 17 k-points) on 4 vCPUs (AMD EPYC), summing to 48 s.", "Together these used 78 vCPU-minutes."]}}